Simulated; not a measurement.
{"formula": "SrLaCuSe2S", "space_group": "Cmcm", "property": "lattice thermal conductivity", "of": {"temperature_K": 300}, "method": {"name": "harmonic phonons by finite displacements in r²SCAN+rVV10", "program": "Our DFT code for the forces and phonopy 4.13 for the interpolation, with our own scripts for the force constants and sums", "known_error": "In our tests of r²SCAN, 11 of 136 crystals with a measured structure had an imaginary mode, and in 7 crystals whose lowest mode was at 20i to 73i cm⁻¹, VASP's lay within 9 cm⁻¹ of it."}, "notes": ["Wavevectors q are in the reciprocal axes of the conventional cell. After ≡ comes the shortest equivalent one.", "The remaining notes are on the crystal's structure and ground state.", "r²SCAN+rVV10 puts Cu's and Ag's filled d levels too high, so such a compound's gap is typically 0.6 to 1.1 eV too narrow, and can close."], "caution": "Some of these results are doubtful; see the notes after them.", "values": {"conductivity_W_per_m_K": null}, "structure": {"cell": {"a": 4.136, "b": 13.277, "c": 10.838}, "sites": [["Sr", "4c", 0, 0.2622, 0.25], ["La", "4a", 0, 0, 0], ["Cu", "4c", 0, 0.5279, 0.25], ["Se", "8f", 0, 0.3523, 0.5773], ["S", "4c", 0, 0.9292, 0.25]], "relaxed_in": "r²SCAN+rVV10", "starting_structure": "a calculated one from the Open Quantum Materials Database"}, "ground_state": {"method": "r²SCAN+rVV10", "program": "our DFT code", "energy_above_hull_meV_per_atom": 30, "magnetic_order": "none"}, "notes_on_the_results": {"notes": ["No conductivity was calculated, since the Boltzmann equation needs every phonon to be real.", "There are imaginary modes at 1 of the 6 wavevectors that were calculated. The lowest calculated mode is 23i cm⁻¹ at the zone-boundary point q = (1, 0, 0) ≡ (0, 1, 0). It has 36% of its kinetic energy on Sr, 36% on Se and 26% on La. Sr moves furthest. So the crystal would probably distort at 0 K, unless zero-point motion prevents it. Heat can make such a structure stable, which harmonic phonons can't show."]}, "run_times": {"this_property": ["Our DFT code, r²SCAN+rVV10 single point (12 atoms, 96 k-points): 24 s on 4 vCPUs (AMD EPYC).", "Our DFT code, r²SCAN+rVV10 single point, 54 runs: from 13 s (12 atoms, 96 k-points) to 41 s (24 atoms, 48 k-points) on 16 vCPUs (AMD EPYC), summing to 25 min.", "Our DFT code, r²SCAN DFPT permittivity and Born charges with their ground state (12 atoms, 81 k-points, further k-points of its own for the field's response): 54 s on 16 vCPUs (AMD EPYC).", "phonopy, phonon spectrum and thermal properties from given force constants (12 atoms): 3 s on 4 vCPUs (AMD EPYC).", "phonopy, phonon density of states from given force constants (12 atoms): 2 s on 4 vCPUs (AMD EPYC).", "Together these used 7.0 vCPU-hours."]}}